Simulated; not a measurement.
{"material": "amorphous Co₈₆B₁₄", "nominal_atomic_percent": {"B": 14.0, "Co": 86.0}, "how_its_cells_were_made": "The learned potential PET-OMat-S 1.0 cooled 4 melts of about 100 atoms (starting temperature 2400 to 2800 K) at 66 to 76 K/ps, with its pressure corrected to DFT's, to 45% of their starting temperature, and then to 300 K in a few ps. VASP, in r²SCAN at one k-point, with collinear spin from a ferromagnetic start, then relaxed each glass's atoms and volume at 0 K. So fast a quench leaves more disorder than a real glass has, and the composition may really crystallise or unmix.", "cell": "Number 3 of 4. One cell's values scatter about the glass's.", "atoms_in_the_cell": {"B": 14, "Co": 86}, "structure": {"method": "A learned potential's quench, relaxed in r²SCAN by VASP.", "cubic_cell_side_angstrom": 10.036, "positions_angstrom": {"B": [[9.65, 2.3, 8.89], [2.62, 5.9, 2.84], [4.4, 0.98, 0.02], [0.72, 8.01, 4.21], [2.29, 6.38, 1.05], [4.01, 3.33, 4.86], [7.15, 1.46, 1.29], [1.31, 3.35, 1.73], [8.64, 6.42, 6.88], [4.77, 6.32, 5.69], [4.61, 0.55, 6.13], [2.8, 8.21, 0.9], [4.15, 8.08, 8.16], [9.79, 6.83, 3.33]], "Co": [[3.14, 2.35, 9.16], [3.18, 7.76, 4.41], [5.77, 8.76, 2.42], [9.85, 7.69, 7.9], [2.51, 0.04, 0.02], [3.07, 6.53, 6.81], [5.36, 2.22, 8.38], [9.21, 4.27, 8.42], [9.88, 1.38, 4.53], [3.37, 6.81, 9.46], [9.54, 2.29, 6.79], [8.05, 2.89, 4.65], [5.7, 2.0, 5.2], [8.02, 0.68, 5.65], [8.86, 0.91, 0.25], [6.11, 8.34, 8.69], [9.45, 3.56, 0.73], [9.17, 9.32, 3.65], [2.31, 3.75, 3.48], [3.59, 4.7, 1.39], [6.55, 4.68, 4.31], [0.07, 9.81, 6.43], [1.36, 5.98, 4.43], [4.97, 8.38, 6.31], [7.56, 2.63, 9.47], [0.59, 9.76, 1.56], [4.05, 5.29, 4.11], [5.2, 6.34, 7.72], [1.04, 1.87, 0.25], [1.38, 1.58, 2.78], [1.04, 7.8, 0.04], [9.0, 1.51, 2.41], [5.24, 1.0, 1.88], [3.73, 4.48, 8.41], [5.36, 5.83, 9.99], [6.96, 8.89, 4.81], [6.34, 4.35, 8.32], [1.41, 5.96, 8.54], [0.81, 5.39, 2.01], [1.72, 1.06, 7.78], [6.39, 0.48, 9.69], [6.28, 0.28, 7.13], [6.98, 0.92, 3.49], [0.33, 9.8, 9.05], [8.4, 0.65, 8.04], [3.53, 1.51, 3.96], [1.4, 7.9, 6.08], [3.22, 2.22, 1.47], [1.6, 7.69, 2.5], [4.13, 0.1, 8.15], [9.44, 6.03, 9.98], [8.36, 8.58, 9.55], [4.65, 8.91, 0.36], [8.46, 5.38, 2.21], [7.42, 4.78, 0.3], [1.77, 4.27, 10.02], [9.8, 3.55, 3.12], [4.82, 9.72, 4.29], [7.29, 3.24, 2.23], [2.83, 9.79, 6.06], [5.37, 3.2, 0.52], [2.2, 8.58, 8.12], [1.41, 3.43, 7.78], [1.79, 1.92, 5.48], [6.96, 7.23, 0.95], [8.87, 5.36, 4.55], [4.11, 7.07, 1.99], [5.91, 5.37, 2.21], [6.85, 6.56, 5.91], [9.17, 7.56, 5.32], [7.79, 9.46, 1.69], [7.64, 7.23, 3.37], [7.16, 2.51, 6.97], [7.55, 6.44, 8.52], [4.92, 3.24, 2.96], [7.78, 8.52, 7.05], [0.42, 5.63, 6.58], [0.4, 3.76, 5.27], [9.29, 7.7, 1.6], [5.2, 4.32, 6.23], [3.2, 9.66, 2.37], [1.62, 9.73, 4.13], [2.6, 4.38, 6.0], [5.44, 7.18, 4.03], [7.98, 4.55, 6.5], [3.72, 2.31, 6.71]]}}, "density": {"method": "The volume that VASP's r²SCAN gave after the learned potential's quench.", "known_error": "Against 31 measured amorphous metals it was 3% high on average, and its root-mean-square error in a change was 9%.", "g_per_cm3": 8.57}}